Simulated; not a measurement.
{"property": "formation energy and charge levels of a defect in a 2D semiconductor or insulator", "host": "monolayer HfSe₂ (1T)", "formula": "HfSe2", "defect": "Ti on a site of Hf", "symbol": "Ti_Hf", "series": ["Atoms on a site of Hf, in monolayer HfSe₂, with what is put in changing", "Monolayers with Ti on the site of a cation, with the host changing"], "method": "Plane-wave PAW DFT in our DFT code, on a free-standing monolayer that repeats only in its plane, with no symmetry and no vibrations. r²SCAN+rVV10 made 63 rough relaxations in a cell of 36 sites at one k-point, from different sites, remade bonds, random moves and net spins, and from the lowest neutral shapes among 120 relaxations in the learned potential PET-MAD and in another. r²SCAN+rVV10 relaxed the lowest few at each charge in the main cell of 108 sites at Γ, and HSE06, which has no dispersion here, relaxed the lowest few of those, and each charge's shape at the next. r²SCAN+rVV10 also tried HSE06's lowest. rev-vdW-DF2 relaxed only r²SCAN+rVV10's lowest, or failing that HSE06's. Each of these three functionals has its own lattice, which is held. Forces were brought under 0.025 eV/Å. The charges from −2 to +2 were tried. The screened hybrid is a single point on HSE06's structure. It is r²SCAN with a share of exact exchange that follows the sheet's calculated screening, from 8% at short range to 100% at long range. Spin–orbit coupling is only in the values that name it, which are single points with any moment along the normal. Each listed charge's lowest state in the main cell was tested by our DFT code's search for lower electronic states. A charged cell is corrected to a lone defect by our own form of the dielectric-slab correction (after Komsa and others, Phys. Rev. X 4, 031044), with r²SCAN+rVV10's static polarisabilities and the far atoms' potentials.", "lab_check_and_known_error": "This kind missed its lab check for levels, sites and ionisation energies, and passed it for the type of doping. The levels were measured by tunnelling in Mo and W dichalcogenides on substrates, while these sheets are free, and are themselves uncertain by 0.1 to 0.35 eV. With spin–orbit shifts added, HSE06's one-electron levels missed 21 measured depths by 0.30 eV on average (14% of the gap, against a mark of 10%), mostly by being shallower, and ordered 87% of clearly different pairs rightly. Its charge transition levels missed 12 by 0.29 eV (15%), the screened hybrid's by 0.27 (14%), and both ordered only 55% rightly. HSE06 had the measured type of doping in 24 of 26 cases, and the site, shape or spin in 10 of 14, some of them measured on thicker crystals, and two hosts' ionisation energies missed by 3% on average. Before doubtful measurements were set aside those were 25 of 29, 10 of 15 and, for three hosts, 6%. No formation energy was checked against a measurement. In r²SCAN+rVV10, and mostly in Mo and W dichalcogenides, a cell about twice as large moved formation energies and levels by 0.02 eV on average (under 1% of the mean energy or gap), though a shallow carrier's can move by 0.2. In that functional VASP repeated 49 formation energies to 0.02 eV on average (0.7% of their mean size), and 99 levels to under 0.01 eV (0.3% of the gap). In 59 cases from across this kind, a search with three times the starts found an HSE06 state that was over 0.1 eV lower (4% of a typical gap) at 10 of 195 charges, by up to 0.85 eV, though at none in a Mo or W dichalcogenide.", "definitions": "A defect counts as named while its guests stay near their sites and no other atom leaves its own by most of a bond. Other defects of the same atoms, such as swaps, weren't searched in full. Charge transition levels are thermodynamic, between the lowest shapes and spins found at each charge, and include the weakly screened energy of charging a sheet in vacuum. Of the band gaps, only the screened hybrid's and G₀W₀'s have that energy too, so a level just beyond another method's edge (a negative depth) can be inside a free sheet's gap. The screened hybrid's depths can be a few tenths of an eV too large, as its gap is mostly wider than G₀W₀'s and lacks spin–orbit coupling. A substrate or a dielectric would narrow the gap, and make donors and acceptors shallower. A carrier spreads over the cell if its mean weight on the outer half of the atoms is over 60% of that on all. A charge that is only such a carrier isn't counted, and a method that doesn't hold a charge has no value for its levels. A defect that is positive at mid-gap acts as a donor, and one that is negative as an acceptor, while a neutral one may still be a deep trap. There two charges are given where a level lies within 0.1 eV, and a neutral defect's spread carrier counts as given up. The screening length is 2π times the in-plane polarisability. One-electron levels are Kohn–Sham eigenvalues above that method's valence band, aligned by the far atoms with no charge correction. They're among the ten bands on either side of the last filled one, less those that spread over the cell. Without spin or spin–orbit coupling each holds two electrons. HSE06's solid reservoirs have r²SCAN+rVV10's cells, which are scaled to its own minimum unless they hold layers, chains or molecules. In a limit that is rich in one of the host's elements, the monolayer sets the other's, and no further compound is considered. A method in which the monolayer is unstable against its elements has no such limits. Heights count from the bent sheet, and nearest atoms are in Å from the defect's middle, with z along the normal. Moments are Hirshfeld's. A small v is a vacancy.", "notes": ["In HSE06 the level to the charge +1 lies well inside the valence band, and isn't listed.", "At the charge -2, HSE06 didn't hold a further electron at the defect."], "host_values": {"lattice_constants_Å": {"HSE06": [3.771], "r²SCAN+rVV10": [3.755], "rev-vdW-DF2": [3.75]}, "bonds_in_HSE06_Å": {"Hf–Se": [2.68]}, "band_gap_eV": {"HSE06": 1.36, "screened hybrid": 2.06, "r²SCAN+rVV10": 0.95, "rev-vdW-DF2": 0.57, "r²SCAN+rVV10 with spin–orbit coupling": 0.78, "G₀W₀ from r²SCAN, on HSE06's structure": 2.03}, "valence_band_from_the_vacuum_eV": {"HSE06": -6.14, "screened hybrid": -6.49, "r²SCAN+rVV10": -5.9, "rev-vdW-DF2": -5.69, "r²SCAN+rVV10 with spin–orbit coupling": -5.71}, "static_screening_length_in_r²SCAN+rVV10_Å": 133.8, "formation_energy_eV_per_formula_unit": {"HSE06": -4.65, "r²SCAN+rVV10": -4.4, "rev-vdW-DF2": -3.82}}, "formation_energy_when_neutral_eV": {"from hcp Ti and hcp Hf": {"HSE06": 0.9, "r²SCAN+rVV10": 0.86, "rev-vdW-DF2": 0.75}, "on the two limits": "They are lower bounds, since a guest's own compounds with the host's elements may form first, which can raise them by several eV.", "Hf-rich, with Ti from hcp Ti": {"HSE06": 0.9, "r²SCAN+rVV10": 0.86, "rev-vdW-DF2": 0.75}, "Se-rich, with Ti from hcp Ti": {"HSE06": -3.75, "r²SCAN+rVV10": -3.54, "rev-vdW-DF2": -3.08}}, "charge_with_the_Fermi_level_at_mid_gap": {"HSE06": "0", "screened hybrid": "0", "r²SCAN+rVV10": "0", "rev-vdW-DF2": "0"}, "charges_stable_within_the_gap": {"HSE06": [0, -1], "screened hybrid": [0, -1]}, "charge_transition_levels": [{"transition": "(+2/0)", "caution": "Some of these results are doubtful; see the notes after them.", "from_the_vacuum_eV": {"HSE06": -6.65, "screened hybrid": -6.74, "r²SCAN+rVV10": -6.69, "r²SCAN+rVV10 with spin–orbit coupling": -6.67}, "above_the_valence_band_eV": {"HSE06": -0.52, "screened hybrid": -0.25, "r²SCAN+rVV10": -0.8, "r²SCAN+rVV10 with spin–orbit coupling": -0.95}, "below_the_conduction_band_eV": {"HSE06": 1.88, "screened hybrid": 2.3, "r²SCAN+rVV10": 1.75, "r²SCAN+rVV10 with spin–orbit coupling": 1.74}, "notes_on_the_results": {"caution": ["At the charge +2 the carrier is lower when spread over the cell in r²SCAN+rVV10, where a higher state that holds it is counted."]}}, {"transition": "(0/-1)", "from_the_vacuum_eV": {"HSE06": -5.2, "screened hybrid": -5.14, "r²SCAN+rVV10": -5.02, "rev-vdW-DF2": -5.06, "r²SCAN+rVV10 with spin–orbit coupling": -5.01}, "above_the_valence_band_eV": {"HSE06": 0.94, "screened hybrid": 1.35, "r²SCAN+rVV10": 0.88, "rev-vdW-DF2": 0.63, "r²SCAN+rVV10 with spin–orbit coupling": 0.7}, "below_the_conduction_band_eV": {"HSE06": 0.42, "screened hybrid": 0.71, "r²SCAN+rVV10": 0.07, "rev-vdW-DF2": -0.07, "r²SCAN+rVV10 with spin–orbit coupling": 0.08}}], "agreement_of_the_methods": "HSE06, r²SCAN+rVV10 and rev-vdW-DF2 agree on the sign of the formation energy from the elements, and span 0.15 eV, or 17% of the largest. HSE06, screened hybrid, r²SCAN+rVV10 and rev-vdW-DF2 agree on its charge at mid-gap. From the vacuum, the 3 functionals' (+2/0) levels span 0.09 eV, or 7% of HSE06's gap. From the vacuum, the 4 functionals' (0/-1) levels span 0.18 eV, or 13% of HSE06's gap.", "states": [{"charge": 2, "method": "HSE06", "net_spin_μB": 0, "structure": "One Ti lies 0.54 Å sideways from a site of Hf, with 6 Se at 2.39 (×2), 2.60 (×2) and 2.63 (×2) Å and 3 Hf at 3.43 and 3.59 (×2) Å. Of the host's atoms, these have drawn together: Se–Se from 3.80 to 2.47 Å. The sheet bends by 0.2 Å across the cell.", "Bader_charges_e": ["Ti +1.74"], "one_electron_levels_in_the_gap_eV": {"HSE06": ["1.22: empty, 62% on Se, 33% on Hf, 5% on Ti"], "r²SCAN+rVV10 with spin–orbit coupling": ["0.33 (×2): empty", "0.73 (×2): empty"]}, "charge_correction_eV": 1.75, "nearest_atoms": ["Ti 0.00 0.00 0.02", "Se 0.51 -2.38 -0.97", "Se 1.81 -1.64 1.00", "Se -1.69 0.69 -1.52", "Se 0.24 1.81 1.56", "Se 1.94 0.67 -1.58", "Se -1.56 -1.35 1.62", "Hf -1.72 2.97 0.02", "Hf 2.16 2.87 -0.12", "Hf -3.57 -0.43 0.16", "Hf 4.07 -0.43 -0.30", "Hf -1.66 -3.74 0.34"], "next_states_found": [{"higher_by_eV": {"HSE06": 0.13}, "net_spin_μB": 0, "structure": "One Ti lies 0.22 Å along the normal and 0.09 Å sideways from a site of Hf, with 6 Se at 2.48 (×2), 2.59 (×2) and 2.62 (×2) Å and 6 Hf at 3.72 (×2), 3.92 (×2) and 3.98 (×2) Å. Of the host's atoms, these have drawn together: Se–Se from 3.77 to 2.38 Å. Of the host's atoms, these have drawn apart: Hf–Se from 2.68 to 3.62 Å (×2). The sheet bends by 0.1 Å across the cell."}, {"higher_by_eV": {"HSE06": 0.2}, "net_spin_μB": 0, "structure": "One Ti lies 0.22 Å sideways from a site of Hf, with 6 Se at 2.47, 2.53, 2.55, 2.57, 2.63 and 2.77 Å and 5 Hf at 3.62, 3.66 (×2), 3.78 and 3.95 Å. Of the host's atoms, these have drawn together: Se–Se from 3.77 to 2.40 Å. Of the host's atoms, these have drawn apart: Hf–Se from 2.68 to 3.57 Å and Hf–Se from 2.68 to 3.77 Å. The sheet bends by 0.2 Å across the cell."}]}, {"charge": 0, "method": "HSE06", "net_spin_μB": 0, "structure": "One Ti lies on a site of Hf, with 6 Se at 2.58 (×3) and 2.59 (×3) Å and 6 Hf at 3.74 Å.", "Bader_charges_e": ["Ti +1.82"], "one_electron_levels_in_the_gap_eV": {"HSE06": [], "r²SCAN+rVV10 with spin–orbit coupling": ["0.67 (×4): empty", "0.70 (×2): empty"]}, "nearest_atoms": ["Ti 0.00 0.00 0.00", "Se 0.00 -2.08 -1.51", "Se 1.81 1.05 -1.51", "Se 1.80 -1.04 1.53", "Se -1.81 1.05 -1.52", "Se -1.81 -1.04 1.52", "Se 0.00 2.10 1.53", "Hf 1.87 -3.24 0.01", "Hf -1.87 3.24 0.00", "Hf 3.74 0.01 0.01", "Hf -1.88 -3.23 0.01", "Hf 1.86 3.25 0.01", "Hf -3.74 0.01 0.00"], "next_states_found": [{"higher_by_eV": {"HSE06": 2.62}, "net_spin_μB": 2, "structure": "One Ti lies 0.23 Å along the normal and 0.10 Å sideways from a site of Hf, with 6 Se at 2.54, 2.57, 2.63 and 2.67 (×3) Å and 6 Hf at 3.64, 3.68, 3.90 (×2), 3.93 and 3.99 Å. Of the host's atoms, these have drawn together: Se–Se from 3.77 to 2.39 Å. Of the host's atoms, these have drawn apart: Hf–Se from 2.68 to 3.56 Å and Hf–Se from 2.68 to 3.69 Å. The sheet bends by 0.2 Å across the cell."}]}, {"charge": -1, "method": "HSE06", "net_spin_μB": 1, "structure": "One Ti lies on a site of Hf, with 6 Se at 2.62 (×2) and 2.67 (×4) Å and 6 Hf at 3.67 (×2) and 3.71 (×4) Å.", "largest_moments_μB": ["Ti 0.86"], "Bader_charges_e": ["Ti +1.66"], "one_electron_levels_in_the_gap_eV": {"HSE06": ["0.03: up, filled, 59% on Ti, 31% on Se, 10% on Hf"], "r²SCAN+rVV10 with spin–orbit coupling": ["0.44: filled"]}, "charge_correction_eV": 0.45, "nearest_atoms": ["Ti 0.00 0.00 0.00", "Se 1.85 1.07 -1.51", "Se -1.85 -1.07 1.51", "Se 0.00 2.15 1.57", "Se -0.01 -2.15 -1.57", "Se 1.86 -1.08 1.57", "Se -1.87 1.08 -1.57", "Hf 1.84 -3.18 0.00", "Hf -1.84 3.18 0.00", "Hf 3.71 -0.01 0.04", "Hf -3.72 0.01 -0.04", "Hf 1.85 3.22 0.04", "Hf -1.86 -3.22 -0.04"]}], "run_times": ["r²SCAN+rVV10 single point in our DFT code (36 atoms): 17 s on 4 vCPUs (AMD EPYC).", "r²SCAN+rVV10 rough relaxations of the search, up to eight in turn, in our DFT code, 15 runs (36 atoms): 39 to 1,764 s each on 4 vCPUs (AMD EPYC, Intel Xeon).", "relaxations with a learned potential, and not DFT (36 atoms): 13 s on one shared H100.", "relaxations with the learned potential PET-MAD, and not DFT (36 atoms): 77 s on 16 vCPUs (AMD EPYC).", "r²SCAN+rVV10 single point in our DFT code, 5 runs (108 atoms): 53 to 472 s each on 16 vCPUs (AMD EPYC, AMD EPYC 9755, Intel Xeon).", "r²SCAN+rVV10 relaxation in our DFT code, 8 runs (108 atoms): 172 to 665 s each on 16 vCPUs (AMD EPYC, Intel Xeon).", "HSE06 single point in our DFT code (108 atoms): 14 s on one H200.", "HSE06 relaxation in our DFT code, 6 runs (108 atoms): 16 to 54 s each on one H100.", "HSE06 relaxation in our DFT code, 4 runs (108 atoms): 12 to 97 s each on one H200.", "HSE06 search for a lower electronic state in our DFT code (108 atoms): 65 s on one H100.", "r²SCAN+rVV10 search for a lower electronic state in our DFT code, 3 runs (108 atoms): 490 to 705 s each on 16 vCPUs (AMD EPYC, Intel Xeon).", "screened hybrid single point in our DFT code (108 atoms): 35 s on one H200.", "screened hybrid single point with a search for a lower electronic state in our DFT code, 2 runs (108 atoms): 62 to 269 s each on one H100.", "rev-vdW-DF2 single point in our DFT code (108 atoms): 38 s on 16 vCPUs (AMD EPYC).", "rev-vdW-DF2 relaxation with a search for a lower electronic state in our DFT code, 3 runs (108 atoms): 223 to 529 s each on 16 vCPUs (AMD EPYC 9755, Intel Xeon).", "r²SCAN+rVV10 spin–orbit single point in our DFT code (108 atoms): 21 s on one H100.", "r²SCAN+rVV10 spin–orbit single point with a search for a lower electronic state in our DFT code, 2 runs (108 atoms): 41 to 94 s each on one H100.", "HSE06 search for a lower electronic state in our DFT code (108 atoms): 54 s on one H200.", "screened hybrid single point with a search for a lower electronic state in our DFT code (108 atoms): 8,465 s on 16 vCPUs (Intel Xeon).", "r²SCAN+rVV10 spin–orbit single point with a search for a lower electronic state in our DFT code (108 atoms): 347 s on 32 vCPUs (AMD EPYC).", "HSE06 search for a lower electronic state in our DFT code, in which at least one calculation stopped for want of memory (108 atoms): 4,412 s on 16 vCPUs (Intel Xeon).", "HSE06 search for a lower electronic state in our DFT code (108 atoms): 5,544 s on 60 vCPUs (Intel Xeon).", "screened hybrid single point with a search for a lower electronic state in our DFT code, in which at least one calculation stopped for want of memory (108 atoms): 1,665 s on 16 vCPUs (AMD EPYC)."]}